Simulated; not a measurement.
{"formula": "Hg4MnSe5", "space_group": "I-4", "property": "magnetic ground state among collinear orders", "method": {"name": "r²SCAN+rVV10", "program": "dft", "known_error": "On metals of V to Ni other than oxides and halides in our tests, it told rightly whether a magnet has a net moment or is an antiferromagnet in 82 of 96, made strong magnets' net moments 14% too large on average, and gave moments to 13 of 22 that have no magnetic order. Its competing phases and elements may have used any of our builds. Put on one zero, their energies agreed within 0.13 meV per atom in nine of ten, but about one magnetic run in fifty ended in another state."}, "notes": ["The moments are spins alone, and a site's is that within a sphere whose radius is about 0.4 of its atom's shortest bond.", "The values with spin–orbit coupling rest on a further run, with no atom moved and the spins started along c. All the others leave it out.", "Plain r²SCAN's moments in the antiferromagnetic metals that we tested were about right where the measured ones are large, but 1 to 2 μB too high where those are about 2 μB or less. Plain r²SCAN also gives moments, small or large, to many metals that have no magnetic order."], "caution": "Some of these results are doubtful; see the notes after them.", "structure": {"cell": {"a": 9.61, "c": 6.076}, "sites": [["Hg", "8g", 0.0992, 0.2966, 0.5018], ["Mn", "2a", 0, 0, 0], ["Se", "2c", 0, 0.5, 0.25], ["Se", "8g", 0.0959, 0.8076, 0.7633]], "relaxed_in": "r²SCAN+rVV10", "starting_structure": "a calculated one, made by putting other elements into a structure from the Materials Project or the Crystallography Open Database and relaxing it with the learned potential PET-OMat"}, "values": {"magnetic_order": "antiferromagnetic", "kind_of_order_is_decided_in_this_method": true, "net_moment_μB_per_formula_unit": 0.0, "site_moments_μB": {"Mn": [4.24, -4.24]}, "with_spin_orbit": {"sizes_of_spin_moments_μB": {"Mn": 4.23}}, "without_it_on_the_same_k_points": {"sizes_of_spin_moments_μB": {"Mn": 4.24}}, "list_of_orders": [{"order": "the ground state's order (spins opposed in none of the Mn–Mn pairs at 6.08 Å and all at 7.44 Å)", "energy_meV_per_magnetic_atom": -11.2}, {"order": "spins opposed in none of the Mn–Mn pairs at 6.08 Å and half at 7.44 Å", "energy_meV_per_magnetic_atom": -10.1}, {"order": "spins opposed in all of the Mn–Mn pairs at 6.08 Å and half at 7.44 Å", "energy_meV_per_magnetic_atom": -8.4}, {"order": "parallel spins", "energy_meV_per_magnetic_atom": 0}]}, "ground_state": {"method": "r²SCAN+rVV10", "program": "dft", "energy_above_hull_meV_per_atom": 30}, "notes_on_the_results": {"notes": ["By their coarse meshes of k-points, the list's energies can be several meV off.", "Spins are parallel out to 6.08 Å, and opposed in all of the Mn–Mn pairs at 7.44 Å and in none at 9.61 Å. The spins form alternating (100) layers, 4.8 Å apart. With its spins parallel, the net moment is 4.99 μB per formula unit, which counts the spin outside the spheres too.", "This is the lowest state found from four collinear starts. The list's distances and energies, per Mn, are from rougher runs with fewer k-points, on the structure relaxed from parallel spins. With the full k-points, and relaxed only where that promised a gain, this state lies 12.9 meV per Mn below parallel spins. Relaxing this order promised next to no gain, so its structure is the one to which the parallel start relaxed.", "The ground state's bands, in r²SCAN+rVV10, touch or overlap only slightly, and that functional can close a real gap."]}}